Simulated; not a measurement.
{"formula": "HgMn(SCN)4", "space_group": "I-4", "property": "a calculation that gave no result", "of": {"calculation": "a fit to the energies of spin orders", "settings": {"transition": "Néel"}}, "method": {"name": "a fit to the energies of spin orders, for the crystal as relaxed in r²SCAN", "program": "The DFT code for the ground state"}, "notes": ["The remaining notes are on the crystal's structure and ground state.", "r²SCAN can choose the wrong magnetic order, or give one to a crystal that really has none."], "caution": "The crystal's structure or ground state is in some doubt; see the notes after the results.", "structure": {"cell": {"a": 11.345, "c": 4.422}, "sites": [["Hg", "2a", 0, 0, 0], ["Mn", "2c", 0, 0.5, 0.25], ["C", "8g", 0.0785, 0.271, 0.8799], ["N", "8g", 0.0481, 0.3565, 0.0048], ["S", "8g", 0.1237, 0.1534, 0.7003]], "relaxed_in": "r²SCAN", "starting_structure": "a calculated one from the Materials Project"}, "ground_state": {"method": "r²SCAN", "program": "dft", "energy_above_hull_meV_per_atom": 260, "magnetic_order": "antiferromagnetic"}, "notes_on_the_results": {"notes": ["The script that sets up and analyses its runs stopped with an error, which tells nothing about the crystal or the program.", "The remaining notes are on the crystal's structure and ground state.", "Without a U, the gap in r²SCAN of a compound with moments on an open d shell can be several times too narrow."]}, "run_times": {"this_calculation": ["r²SCAN single point, 4 runs (28 atoms, spin-polarised): from 12 s (25 k-points) to 17 s (18 k-points) on 16 vCPUs (AMD EPYC), summing to 54 s.", "r²SCAN single point, 2 runs (28 atoms, 16 k-points, spin-polarised): 22 to 32 s each on 4 vCPUs (AMD EPYC).", "UppASD, classical Heisenberg Monte Carlo temperature scan with the model's ground state, unfinished (2 spins and 8 couplings per cell, supercells of some thousands of spins): 31 s on 16 vCPUs (AMD EPYC).", "Together these used 26 vCPU-minutes."]}}